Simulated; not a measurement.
{"formula": "Sb2Se3", "space_group": "Pnma", "property": "the elastic constants, and the bulk, shear and Young's moduli, in HSE06+D3", "method": {"name": "small strains in HSE06, starting from the crystal as relaxed in HSE06+D3", "program": "dft", "run_in": "HSE06+D3", "as_run": ["The DFT code strained the relaxed crystal in HSE06+D3. Its stresses are corrected for a coarse k-mesh by runs of r²SCAN+rVV10."], "by_quantity": ["bulk modulus: HSE06+D3, Hill's mean"], "in_general": "The crystal is relaxed in HSE06, with D3 dispersion if its ground state is in HSE06+D3 or has layers, chains or molecules, and strained slightly along each independent direction, in its magnetic order. Each cell's atoms are relaxed on a coarse k-mesh, and r²SCAN's change of stress on a fine one corrects for that, except in magnetic, correlated or nearly gapless insulators. The moduli are Hill's means at 0 K. The DFT code relaxes the crystal and each strained cell's atoms, and gives the stresses. Our own scripts combine them and fit the constants."}, "notes": ["The DFT code strained the relaxed crystal in HSE06+D3. Its stresses are corrected for a coarse k-mesh by runs of r²SCAN+rVV10."], "values": {"bulk_modulus_in_HSE06+D3_in_GPa": 36, "shear_modulus_in_HSE06+D3_in_GPa": 20, "Young's_modulus_in_HSE06+D3_in_GPa": 51}, "structure": {"cell": {"a": 11.498, "b": 3.93, "c": 11.348}, "sites": [["Sb", "4c", 0.0235, 0.25, 0.1719], ["Sb", "4c", 0.3487, 0.25, 0.9608], ["Se", "4c", 0.0553, 0.25, 0.63], ["Se", "4c", 0.2158, 0.25, 0.3029], ["Se", "4c", 0.3714, 0.25, 0.5548]], "relaxed_in": "HSE06+D3", "starting_structure": "a measured one from the Crystallography Open Database"}, "notes_on_the_results": {"notes": ["Elastic constants in GPa (atoms relaxed under strains of about 1%, x along a and y in the plane of a and b): C₁₁ = 47.8, C₁₂ = 18.8, C₁₃ = 20.1, C₂₂ = 91.9, C₂₃ = 28.7, C₃₃ = 61.6, C₄₄ = 29.5, C₅₅ = 21.7, C₆₆ = 11.7.", "A polycrystal, by Hill's mean: bulk modulus 35.9 GPa, shear modulus 20.2 GPa, Young's modulus 51.1 GPa, Poisson's ratio 0.26.", "Held at HSE06+D3's lattice and not its own, and with its atoms relaxed, r²SCAN+rVV10 gives a bulk modulus of 44.9 GPa and a shear modulus of 20.9 GPa."]}, "run_times": {"this_calculation": ["r²SCAN+rVV10 relaxation in a fixed cell for the elastic constants, 7 runs (20 atoms, 40 k-points): from 75 s to 2.6 min (both of those: 7 steps) on 16 vCPUs, summing to 11 min.", "HSE06+D3 relaxation in a fixed cell for the elastic constants, 6 runs (20 atoms, 6 k-points): from 4.8 min to 16 min (both of those: 7 steps) on 16 vCPUs, summing to 53 min.", "r²SCAN+rVV10 single point for the elastic constants, 6 runs (20 atoms, 6 k-points): 19 to 20 s each on 4 vCPUs (AMD EPYC), summing to 1.9 min.", "r²SCAN+rVV10 single point for the elastic constants, 6 runs (20 atoms, 40 k-points): 10 to 23 s each on 16 vCPUs, summing to 78 s.", "Together these used 18 vCPU-hours."]}}